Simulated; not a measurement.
{"material": "Pm-3n V₃Sb(100) on P6₃/mmc Ti₂AlN(0001)", "family": "joints between two conductors", "design": {"substrate": "Ti2AlN", "film": "V3Sb", "fit": 1}, "method": "One abrupt interface between two stoichiometric slabs in vacuum, at 0 K, with the film strained to the substrate. Indices are on the axes of each space group's standard setting. Each crystal was relaxed beforehand in r²SCAN+rVV10 in VASP. The learned potential PET-MAD ranked its faces and endings, and with D3 chose the arrangement, and but for magnetic metals and some other magnets set the film's thinning and inner displacements and each slab's far face, which DFT holds as they are. r²SCAN+rVV10 in our DFT code (PAW, 480 eV, dipole correction) relaxed up to 6 Å on each side of the interface, and the same atoms of each slab alone, for up to three pairs of endings. The values are those of the pair with the highest work of separation less the cost of its two cuts, which is the potential's less what the bare slabs gain in DFT.", "check_against_measurements": {"summary": "The works were compared with published values for 30 pairs. The 6 pairs of solid elements, whose values rest on estimated surface energies, were 0.27 J/m² off (root mean square), but the 24 of a metal on a carbide, nitride or boride, mostly measured as liquid drops and then raised by 28% (the median by which the solid metals' calculated surface energies exceed their liquids' measured surface tensions), were 1.3 J/m² too high on average, and their differences hardly beat predicting none (1.15 against 1.26 J/m²). The work functions of 41 faces, nearly all of elements, were 0.31 eV off, and 0.11 eV too low on average. Works between other compounds, and the distance, are unchecked. About a fifth of the library was added after this comparison: most of its magnets, ordered alloys and semimetals, every crystal of over 24 atoms, and those with Pr, Nd or a noble gas.", "properties": {"work of separation": {"bar": "missed, with an error in a change of 1.18 J/m², against a bar of 0.45 and 1.44 for predicting no change", "least_change_taken_as_resolved": "1.45 J/m²"}, "contact potential": {"bar": "missed, with an error in a change of 0.41 eV, against a bar of 0.30 and 0.82 for predicting no change", "least_change_taken_as_resolved": "0.45 eV"}}}, "warnings": ["Nothing tests how far the two crystals would react in time, or whether this interface could be grown. Other faces, endings or oxygen contents can give very different values."], "substrate": {"formula": "Ti2AlN", "space_group": "P6_3/mmc", "lattice_lengths_A": [2.975, 2.975, 13.605], "face": "(0001)", "cells_in_the_ending": 1, "outer_planes_before_relaxing": "Ti, N at 1.2 Å, Ti at 2.3 Å", "on_the_relaxed_bare_face": "each element's outermost atom lies at a depth of 0.0 Å for Ti, 1.1 Å for N and 4.5 Å for Al", "bare_work_function_eV": 4.87}, "film": {"formula": "V3Sb", "space_group": "Pm-3n", "lattice_lengths_A": [4.899, 4.899, 4.899], "face": "(100)", "cells_in_the_ending": 1, "outer_planes_before_relaxing": "V, V₂Sb at 1.2 Å, V at 2.4 Å", "on_the_relaxed_bare_face": "each element's outermost atom lies at a depth of 0.0 Å for V and 0.9 Å for Sb", "note": "The lattice lengths are the unstrained crystal's, and the bare levels the strained film's.", "bare_work_function_eV": 3.57}, "fit": "5 cells of V₃Sb(100) on 15 of Ti₂AlN(0001), with [02-1] along [7-5-20], in 115.0 Å² and 220 atoms; the film is strained by −0.2% and −4.0% in the plane and +1.3% along its normal", "values": {"work_of_separation_J_per_m2": 3.98, "shortest_distance_across_A": 2.15, "contact_potential_eV": -1.29}, "standard_errors": {}, "definitions": {"work_of_separation_J_per_m2": "The energy to part the interface into two relaxed slabs, with the film still strained.", "shortest_distance_across_A": "The shortest distance between an atom of the substrate and one of the film.", "contact_potential_eV": "The film's work function less the substrate's, on the bare faces that join."}, "search": ["the learned potential PET-MAD, with D3's dispersion, relaxed 32 placings of 4 pairs of endings, and has a work of separation of 4.64 J/m² for this one", "Ti₂AlN ends, before relaxing and in one cell of its face, in Ti, N at 1.2 Å, Ti at 2.3 Å", "V₃Sb ends, before relaxing and in one cell of its face, in V, V₂Sb at 1.2 Å, V at 2.4 Å"], "other_endings": ["in the same DFT with V₃Sb ending in V₂Sb, V at 1.2 Å, V₂Sb at 2.4 Å, which ranks 0.18 J/m² behind: contact potential −0.58 eV and work of separation 3.88 J/m², with a bare work function of 4.29 eV for V₃Sb and Sb–Ti nearest across (its joined cell's furthest atom, of V, moved 0.26 Å)", "in the same DFT with Ti₂AlN ending in Al, Ti at 2.2 Å, which ranks 1.03 J/m² behind: contact potential −0.47 eV and work of separation 2.97 J/m², with a bare work function of 4.04 eV for Ti₂AlN and V–Al nearest across (its joined cell's furthest atom, of Al, moved 1.38 Å; less sure, for a rearranged joined cell)"], "bonding": "shortest distance across 2.15 Å (V–Ti, the film's atom first); contacts within 1.17 times their covalent radii and 0.7 Å of both atoms' shortest: V–Ti 25.2 per nm² at 2.15–3.43 Å, Sb–Ti 7.0 per nm² at 2.83–3.22 Å", "structure": {"cell_A": [[-2.975, 10.306, 0.0], [-10.413, -2.577, 0.0], [0.0, 0.0, 38.4]], "symbols": "Al Ti N Ti Al Ti N Ti Al Ti N Ti Al Ti N Ti Al Ti N Ti Al Ti N Ti Al Ti N Ti Al Ti N Ti Al Ti N Ti Al Ti N Ti Al Ti N Ti Al Ti N Ti Al Ti N Ti Al Ti N Ti Al Ti N Ti Al Ti N Ti Al Ti N Ti Al Ti N Ti Al Ti N Ti Al Ti N Ti Al Ti N Ti Al Ti N Ti Al Ti N Ti Al Ti N Ti Al Ti N Ti Al Ti N Ti Al Ti N Ti Al Ti N Ti Al Ti N Ti Al Ti N Ti V V Sb V V V Sb V V V Sb V V V Sb V V V Sb V V V Sb V V V Sb V V V Sb V V V Sb V V V Sb V V V Sb V V V Sb V V V Sb V V V Sb V V V Sb V V V Sb V V V Sb V V V Sb V V V Sb V V V Sb V V V Sb V V V Sb V V V Sb V V V Sb V V V Sb V", "substrate_atoms": 120, "positions_from_the_learned_potential_A": [[-8.92, 1.71, 7.13], [-7.44, 0.86, 9.36], [-8.93, 0.0, 10.53], [-8.93, 1.72, 11.69], [-7.44, 0.86, 13.9], [-8.95, 1.73, 16.12], [-8.99, -0.02, 17.25], [-7.49, 0.82, 18.29], [-10.41, 4.29, 7.13], [-8.93, 3.43, 9.36], [-10.41, 2.58, 10.53], [-10.41, 4.29, 11.69], [-8.93, 3.44, 13.9], [-10.4, 4.27, 16.13], [-10.42, 2.57, 17.32], [-8.92, 3.39, 18.55], [-11.9, 6.87, 7.13], [-10.41, 6.01, 9.36], [-11.9, 5.15, 10.53], [-11.9, 6.87, 11.69], [-10.41, 6.01, 13.9], [-11.9, 6.86, 16.1], [-11.88, 5.15, 17.25], [-10.38, 6.07, 18.33], [-5.95, 1.71, 7.13], [-4.46, 0.86, 9.36], [-5.95, 0.0, 10.53], [-5.95, 1.72, 11.69], [-4.46, 0.86, 13.9], [-5.95, 1.72, 16.11], [-5.95, -0.0, 17.24], [-4.49, 0.81, 18.51], [-7.44, 4.29, 7.13], [-5.95, 3.43, 9.36], [-7.44, 2.58, 10.53], [-7.44, 4.29, 11.69], [-5.95, 3.44, 13.9], [-7.43, 4.3, 16.16], [-7.44, 2.58, 17.25], [-5.92, 3.39, 18.46], [-8.92, 6.87, 7.13], [-7.44, 6.01, 9.36], [-8.93, 5.15, 10.53], [-8.93, 6.87, 11.69], [-7.44, 6.01, 13.9], [-8.9, 6.87, 16.1], [-8.91, 5.14, 17.27], [-7.46, 6.04, 18.48], [-7.44, -0.86, 7.13], [-8.93, 8.59, 9.36], [-10.41, 7.73, 10.53], [-7.44, -0.86, 11.69], [-8.93, 8.59, 13.9], [-7.44, -0.86, 16.09], [-10.4, 7.75, 17.22], [-8.93, 8.61, 18.46], [-2.97, 1.71, 7.13], [-1.49, 0.86, 9.36], [-2.98, 0.0, 10.53], [-2.98, 1.72, 11.69], [-1.49, 0.86, 13.9], [-2.99, 1.72, 16.1], [-3.0, 0.02, 17.2], [-1.52, 0.82, 18.37], [-4.46, 4.29, 7.13], [-2.98, 3.43, 9.36], [-4.46, 2.58, 10.53], [-4.46, 4.29, 11.69], [-2.98, 3.44, 13.9], [-4.48, 4.31, 16.13], [-4.48, 2.55, 17.27], [-3.0, 3.4, 18.35], [-5.95, 6.87, 7.13], [-4.46, 6.01, 9.36], [-5.95, 5.15, 10.53], [-5.95, 6.87, 11.69], [-4.46, 6.01, 13.9], [-5.94, 6.85, 16.12], [-5.94, 5.16, 17.34], [-4.45, 6.08, 18.49], [-4.46, -0.86, 7.13], [-5.95, 8.59, 9.36], [-7.44, 7.73, 10.53], [-4.46, -0.86, 11.69], [-5.95, 8.59, 13.9], [-4.48, -0.86, 16.09], [-7.43, 7.74, 17.23], [-5.89, 8.64, 18.28], [-10.41, -0.86, 7.13], [-8.93, -1.72, 9.36], [-0.0, 0.0, 10.53], [-10.41, -0.86, 11.69], [-8.93, -1.72, 13.9], [-10.42, -0.87, 16.1], [-13.38, 7.72, 17.22], [-8.9, -1.73, 18.43], [-1.49, 4.29, 7.13], [-10.41, 0.86, 9.36], [-1.49, 2.58, 10.53], [-1.49, 4.29, 11.69], [-10.41, 0.86, 13.9], [-1.48, 4.3, 16.13], [-1.49, 2.56, 17.25], [-10.46, 0.81, 18.48], [-2.97, 6.87, 7.13], [-11.9, 3.43, 9.36], [-2.98, 5.15, 10.53], [-2.98, 6.87, 11.69], [-11.9, 3.44, 13.9], [-2.96, 6.86, 16.13], [-2.99, 5.15, 17.26], [-11.92, 3.44, 18.47], [-4.46, 9.44, 7.13], [-2.98, 8.59, 9.36], [-4.46, 7.73, 10.53], [-4.46, 9.45, 11.69], [-2.98, 8.59, 13.9], [-4.44, 9.44, 16.08], [-4.41, 7.73, 17.26], [-2.91, 8.61, 18.48], [-8.05, -0.97, 30.84], [-9.33, 7.42, 30.84], [-5.42, -0.38, 31.27], [-7.05, 1.43, 29.89], [-6.3, -1.13, 28.63], [-4.52, 0.37, 28.64], [-8.83, -0.12, 28.49], [-7.05, 1.43, 27.31], [-8.02, -0.99, 26.1], [-9.34, 7.45, 26.1], [-5.41, -0.38, 26.1], [-7.05, 1.42, 24.92], [-6.29, -1.12, 23.62], [-4.51, 0.37, 23.62], [-8.83, -0.12, 23.62], [-6.99, 1.39, 22.45], [-7.98, -0.97, 21.07], [-9.31, 7.39, 21.02], [-5.4, -0.34, 21.09], [-6.91, 1.6, 20.28], [-4.48, 2.12, 30.84], [-2.78, 0.21, 30.84], [-1.85, 2.71, 31.27], [-3.48, 4.52, 29.89], [-2.73, 1.96, 28.63], [-11.36, 0.89, 28.64], [-5.26, 2.97, 28.49], [-3.48, 4.52, 27.31], [-4.45, 2.11, 26.1], [-2.8, 0.24, 26.1], [-1.84, 2.72, 26.1], [-3.47, 4.52, 24.92], [-2.7, 1.98, 23.59], [-11.37, 0.88, 23.61], [-5.24, 2.97, 23.65], [-3.46, 4.51, 22.41], [-4.44, 2.2, 21.09], [-2.78, 0.23, 21.03], [-1.79, 2.74, 20.99], [-3.52, 4.57, 20.35], [-7.76, 5.73, 30.84], [-6.06, 3.81, 30.84], [-5.12, 6.32, 31.27], [-6.75, 8.13, 29.89], [-6.0, 5.57, 28.63], [-4.22, 7.07, 28.64], [-8.53, 6.58, 28.49], [-6.75, 8.13, 27.31], [-7.72, 5.71, 26.1], [-6.07, 3.84, 26.1], [-5.11, 6.32, 26.1], [-6.74, 8.14, 24.91], [-6.02, 5.57, 23.68], [-4.21, 7.09, 23.66], [-8.55, 6.59, 23.64], [-6.8, 8.16, 22.41], [-7.81, 5.67, 21.2], [-6.09, 3.87, 21.21], [-5.18, 6.35, 21.24], [-6.84, 8.07, 20.27], [-4.19, 8.82, 30.84], [-2.49, 6.9, 30.84], [-11.96, 6.83, 31.27], [-10.62, -1.66, 29.89], [-12.84, 6.09, 28.63], [-11.06, 7.59, 28.64], [-4.96, 9.67, 28.49], [-10.62, -1.66, 27.31], [-4.15, 8.8, 26.1], [-2.5, 6.93, 26.1], [-11.95, 6.84, 26.1], [-10.62, -1.67, 24.89], [-12.83, 6.1, 23.6], [-11.08, 7.58, 23.59], [-4.96, 9.67, 23.59], [-10.59, -1.67, 22.36], [-4.23, 8.84, 20.98], [-2.55, 6.88, 21.1], [-11.93, 6.79, 20.98], [-10.55, -1.64, 20.31], [-11.33, 2.64, 30.84], [-9.63, 0.72, 30.84], [-8.69, 3.22, 31.27], [-10.32, 5.03, 29.89], [-9.57, 2.48, 28.63], [-7.79, 3.98, 28.64], [-12.1, 3.49, 28.49], [-10.32, 5.03, 27.31], [-11.29, 2.62, 26.1], [-9.64, 0.75, 26.1], [-8.68, 3.23, 26.1], [-10.32, 5.03, 24.91], [-9.6, 2.46, 23.71], [-7.77, 4.0, 23.71], [-12.11, 3.49, 23.63], [-10.35, 5.05, 22.43], [-11.26, 2.63, 21.12], [-9.52, 0.72, 21.07], [-8.67, 3.19, 21.35], [-10.36, 4.85, 20.31]], "relaxed_positions_A": [[-8.92, 1.71, 7.13], [-7.44, 0.86, 9.36], [-8.93, 0.0, 10.53], [-8.93, 1.72, 11.69], [-7.44, 0.86, 13.9], [-8.95, 1.73, 16.15], [-8.98, -0.01, 17.27], [-7.47, 0.82, 18.37], [-10.41, 4.29, 7.13], [-8.93, 3.43, 9.36], [-10.41, 2.58, 10.53], [-10.41, 4.29, 11.69], [-8.93, 3.44, 13.9], [-10.4, 4.27, 16.15], [-10.42, 2.57, 17.36], [-8.92, 3.41, 18.6], [-11.9, 6.87, 7.13], [-10.41, 6.01, 9.36], [-11.9, 5.15, 10.53], [-11.9, 6.87, 11.69], [-10.41, 6.01, 13.9], [-11.9, 6.87, 16.11], [-11.88, 5.15, 17.28], [-10.38, 6.05, 18.38], [-5.95, 1.71, 7.13], [-4.46, 0.86, 9.36], [-5.95, 0.0, 10.53], [-5.95, 1.72, 11.69], [-4.46, 0.86, 13.9], [-5.95, 1.73, 16.13], [-5.95, -0.01, 17.26], [-4.5, 0.81, 18.52], [-7.44, 4.29, 7.13], [-5.95, 3.43, 9.36], [-7.44, 2.58, 10.53], [-7.44, 4.29, 11.69], [-5.95, 3.44, 13.9], [-7.43, 4.3, 16.18], [-7.45, 2.59, 17.29], [-5.92, 3.39, 18.51], [-8.92, 6.87, 7.13], [-7.44, 6.01, 9.36], [-8.93, 5.15, 10.53], [-8.93, 6.87, 11.69], [-7.44, 6.01, 13.9], [-8.91, 6.87, 16.12], [-8.91, 5.15, 17.3], [-7.46, 6.06, 18.51], [-7.44, -0.86, 7.13], [-8.93, 8.59, 9.36], [-10.41, 7.73, 10.53], [-7.44, -0.86, 11.69], [-8.93, 8.59, 13.9], [-7.45, -0.86, 16.12], [-10.4, 7.75, 17.25], [-8.94, 8.61, 18.49], [-2.97, 1.71, 7.13], [-1.49, 0.86, 9.36], [-2.98, 0.0, 10.53], [-2.98, 1.72, 11.69], [-1.49, 0.86, 13.9], [-2.99, 1.73, 16.12], [-3.0, 0.02, 17.23], [-1.5, 0.82, 18.39], [-4.46, 4.29, 7.13], [-2.98, 3.43, 9.36], [-4.46, 2.58, 10.53], [-4.46, 4.29, 11.69], [-2.98, 3.44, 13.9], [-4.48, 4.31, 16.16], [-4.48, 2.55, 17.3], [-3.0, 3.39, 18.43], [-5.95, 6.87, 7.13], [-4.46, 6.01, 9.36], [-5.95, 5.15, 10.53], [-5.95, 6.87, 11.69], [-4.46, 6.01, 13.9], [-5.94, 6.86, 16.15], [-5.95, 5.17, 17.37], [-4.45, 6.08, 18.54], [-4.46, -0.86, 7.13], [-5.95, 8.59, 9.36], [-7.44, 7.73, 10.53], [-4.46, -0.86, 11.69], [-5.95, 8.59, 13.9], [-4.48, -0.85, 16.11], [-7.44, 7.74, 17.24], [-5.91, 8.64, 18.35], [-10.41, -0.86, 7.13], [-8.93, -1.72, 9.36], [-0.0, 0.0, 10.53], [-10.41, -0.86, 11.69], [-8.93, -1.72, 13.9], [-10.42, -0.86, 16.11], [-13.37, 7.73, 17.25], [-8.9, -1.71, 18.47], [-1.49, 4.29, 7.13], [-10.41, 0.86, 9.36], [-1.49, 2.58, 10.53], [-1.49, 4.29, 11.69], [-10.41, 0.86, 13.9], [-1.48, 4.3, 16.15], [-1.5, 2.57, 17.29], [-10.46, 0.81, 18.53], [-2.97, 6.87, 7.13], [-11.9, 3.43, 9.36], [-2.98, 5.15, 10.53], [-2.98, 6.87, 11.69], [-11.9, 3.44, 13.9], [-2.96, 6.87, 16.15], [-2.98, 5.15, 17.3], [-11.91, 3.45, 18.52], [-4.46, 9.44, 7.13], [-2.98, 8.59, 9.36], [-4.46, 7.73, 10.53], [-4.46, 9.45, 11.69], [-2.98, 8.59, 13.9], [-4.44, 9.44, 16.11], [-4.42, 7.74, 17.29], [-2.91, 8.61, 18.53], [-8.06, -0.97, 30.94], [-9.33, 7.42, 30.94], [-5.42, -0.38, 31.37], [-7.05, 1.43, 29.99], [-6.3, -1.12, 28.72], [-4.52, 0.38, 28.73], [-8.84, -0.12, 28.58], [-7.05, 1.43, 27.4], [-8.02, -0.98, 26.2], [-9.35, 7.45, 26.2], [-5.41, -0.37, 26.2], [-7.04, 1.43, 25.0], [-6.29, -1.11, 23.7], [-4.53, 0.38, 23.71], [-8.83, -0.11, 23.7], [-6.99, 1.39, 22.49], [-7.96, -0.98, 21.14], [-9.32, 7.39, 21.07], [-5.39, -0.35, 21.16], [-6.93, 1.55, 20.31], [-4.49, 2.12, 30.94], [-2.79, 0.21, 30.94], [-1.85, 2.71, 31.37], [-3.48, 4.52, 29.99], [-2.73, 1.97, 28.72], [-11.37, 0.89, 28.73], [-5.27, 2.97, 28.58], [-3.48, 4.52, 27.4], [-4.45, 2.11, 26.2], [-2.8, 0.24, 26.2], [-1.84, 2.72, 26.2], [-3.48, 4.53, 25.0], [-2.7, 1.98, 23.7], [-11.37, 0.88, 23.73], [-5.25, 2.97, 23.71], [-3.47, 4.52, 22.48], [-4.45, 2.2, 21.12], [-2.79, 0.26, 21.06], [-1.81, 2.74, 21.14], [-3.51, 4.58, 20.41], [-7.76, 5.73, 30.94], [-6.06, 3.81, 30.94], [-5.12, 6.32, 31.37], [-6.76, 8.13, 29.99], [-6.01, 5.57, 28.72], [-4.23, 7.07, 28.73], [-8.54, 6.58, 28.58], [-6.75, 8.13, 27.4], [-7.73, 5.72, 26.2], [-6.08, 3.84, 26.2], [-5.12, 6.33, 26.2], [-6.75, 8.14, 25.0], [-6.02, 5.58, 23.76], [-4.23, 7.09, 23.77], [-8.56, 6.6, 23.72], [-6.8, 8.14, 22.48], [-7.79, 5.66, 21.25], [-6.11, 3.9, 21.22], [-5.16, 6.37, 21.32], [-6.8, 8.11, 20.29], [-4.19, 8.82, 30.94], [-2.49, 6.91, 30.94], [-11.97, 6.83, 31.37], [-10.62, -1.66, 29.99], [-12.85, 6.09, 28.72], [-11.07, 7.59, 28.73], [-4.97, 9.67, 28.58], [-10.62, -1.66, 27.4], [-4.16, 8.81, 26.2], [-2.51, 6.94, 26.2], [-11.96, 6.84, 26.2], [-10.62, -1.66, 24.98], [-12.83, 6.1, 23.7], [-11.1, 7.59, 23.68], [-4.97, 9.67, 23.66], [-10.59, -1.67, 22.48], [-4.22, 8.86, 21.04], [-2.54, 6.91, 21.12], [-11.94, 6.81, 21.05], [-10.59, -1.64, 20.36], [-11.33, 2.64, 30.94], [-9.63, 0.72, 30.94], [-8.7, 3.23, 31.37], [-10.33, 5.04, 29.99], [-9.58, 2.48, 28.72], [-7.8, 3.98, 28.73], [-12.11, 3.49, 28.58], [-10.32, 5.04, 27.4], [-11.3, 2.62, 26.2], [-9.65, 0.75, 26.2], [-8.69, 3.23, 26.2], [-10.33, 5.02, 24.99], [-9.6, 2.47, 23.8], [-7.78, 4.0, 23.79], [-12.12, 3.49, 23.7], [-10.37, 5.06, 22.5], [-11.26, 2.61, 21.12], [-9.53, 0.7, 21.1], [-8.68, 3.18, 21.42], [-10.36, 4.86, 20.38]], "largest_force_eV_per_A": 0.039}, "run_times": ["structure search with the learned potential PET-MAD and D3 (220 atoms): 273 s on 16 vCPUs (Intel Xeon).", "r²SCAN+rVV10 relaxation of a slab in our DFT code, 7 runs (100 to 220 atoms): 163 to 1,347 s each on 16 vCPUs (AMD EPYC, Intel Xeon).", "r²SCAN+rVV10 single point of a slab in our DFT code, 3 runs (220 atoms): 503 to 842 s each on 60 vCPUs (Intel Xeon).", "r²SCAN+rVV10 single point of a slab in our DFT code, 4 runs (100 to 120 atoms): 184 to 472 s each on 16 vCPUs (Intel Xeon)."]}